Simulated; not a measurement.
{"formula": "(VO)2(SeO3)2·5H2O", "space_group": "C2/c", "property": "Bader charges", "method": {"name": "r²SCAN+U+rVV10 (U = 1 eV on V), with Bader's analysis of the density", "program": "our DFT code", "known_error": "In our tests on over 100 crystals, our DFT code's and VASP's mean charges of an element differed by 0.01 e in the median, and by about 0.3 e at most, in perchlorates, where our DFT code's match a calculation with all the electrons."}, "notes": ["Sites are numbered by element in the order of the structure's list, and are given only where an element's atoms differ by 0.05 e or more.", "A Bader charge is not an oxidation state: in a salt it's usually smaller, and in an alloy it also counts how the atoms share the space.", "Our own script averages the atoms' charges, and gives any maximum of the density on a bond between two like atoms of a non-metal or metalloid to those atoms.", "The remaining notes are on the crystal's structure and ground state.", "r²SCAN+U+rVV10 can choose the wrong magnetic order, or give one to a crystal that really has none.", "A U can give moments to a compound with one d electron that really has none, as it does the metal SrVO₃, and VO₂, whose ions really pair."], "values": {"mean_charges_e": {"V": 2.19, "H": 0.65, "Se": 2.11, "O": -1.16}, "charges_of_unlike_sites_e": {"O1": -1.25, "O2": -1.27, "O3": -0.94, "O4": -1.15, "O5": -1.14, "O6": -1.26, "O7": -1.15}, "mean_basin_volumes_Å3": {"V": 7.2, "H": 1.7, "Se": 14.3, "O": 15.8}}, "structure": {"cell": {"a": 18.486, "b": 6.236, "c": 10.374, "beta": 115.77}, "sites": [["V", "8f", 0.1359, 0.1972, 0.1031], ["H", "8f", 0.0157, 0.3369, 0.8765], ["H", "8f", 0.0285, 0.1891, 0.5536], ["H", "8f", 0.0453, 0.3926, 0.2631], ["H", "8f", 0.1357, 0.0177, 0.8495], ["H", "8f", 0.1882, 0.2261, 0.8767], ["Se", "8f", 0.2004, 0.2912, 0.6093], ["O", "4e", 0, 0.4862, 0.25], ["O", "8f", 0.0232, 0.2138, 0.9423], ["O", "8f", 0.1177, 0.232, 0.2413], ["O", "8f", 0.1239, 0.1205, 0.5924], ["O", "8f", 0.1435, 0.4895, 0.0422], ["O", "8f", 0.1652, 0.1253, 0.9214], ["O", "8f", 0.2442, 0.342, 0.7907]], "relaxed_in": "r²SCAN+U+rVV10 (U = 1 eV on V)", "starting_structure": "a measured one from the Crystallography Open Database"}, "ground_state": {"method": "r²SCAN+U+rVV10", "program": "our DFT code", "energy_above_hull_meV_per_atom": 0, "magnetic_order": "antiferromagnetic"}, "run_times": {"this_property": ["Our DFT code, r²SCAN+U+rVV10 single point with Bader charges (54 atoms, 72 k-points, spin-polarised): 2.1 min on 16 vCPUs (AMD EPYC)."]}}